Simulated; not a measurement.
{"formula": "MgNi3C", "space_group": "Pm-3m", "property": "relaxed structure and ground state", "method": {"name": "BLYP", "program": "dft", "in_general": "The crystal is relaxed with density functional theory in a plane-wave PAW code, using BLYP, a GGA functional, with spin. DFT starts from a learned potential's guess (PET-MAD or PET-OMat) where that lies near the starting structure, and from the starting structure too where the guess goes far. A few collinear magnetic orders are tried wherever a moment survives, and the relaxation keeps the starting symmetry unless such an order lowers it. All this is at 0 K, for perfectly ordered crystals, without zero-point energy, spin–orbit coupling, a Hubbard U or long-range dispersion forces."}, "structure": {"cell": {"a": 3.867}, "sites": [["Mg", "1a", 0, 0, 0], ["Ni", "3c", 0, 0.5, 0.5], ["C", "1b", 0.5, 0.5, 0.5]], "relaxed_in": "BLYP", "starting_structure": "a calculated one from the Materials Project", "before_relaxation": {"space_group": "Pm-3m", "cell": {"a": 3.784}, "sites": [["Mg", "1a", 0, 0, 0], ["Ni", "3c", 0, 0.5, 0.5], ["C", "1b", 0.5, 0.5, 0.5]]}}, "values": {"volume_Å3_per_atom": 11.57, "density_g_per_cm3": 6.1, "formation_energy_eV_per_atom": -0.136, "band_gap_eV": 0.0, "magnetic_order": "none"}, "notes_on_the_results": {"notes": ["Relaxed MgNi₃C: space group Pm-3m, 5 atoms in the primitive cell, 11.57 Å³ per atom, 6.10 g/cm³", "Neighbours: Mg has 12 Ni at 2.73 Å [cuboctahedron]. Ni has 2 C at 1.93 Å (180° apart), 4 Mg at 2.73 Å and 8 Ni at 2.73 Å. C has 6 Ni at 1.93 Å [CNi₆ octahedron]. The shortest Mg–Mg distance is 3.87 Å.", "Formation energy: −0.136 eV per atom, from hcp Mg (space group P6_3/mmc), ferromagnetic fcc Ni (space group Fm-3m) and graphite (space group P6_3/mmc).", "Magnetism: no moments. No lower state came from starting with parallel or opposed spins.", "Band gap (BLYP): none, so it is a metal. The density of states at the Fermi level, averaged over about 0.1 eV, is 1.06 per eV per atom."]}, "run_times": {"this_calculation": ["BLYP single point, 12 runs: from 4 s (5 atoms, 9×9×9 k-mesh, light settings) to 12 s (10 atoms, 432 k-points, spin-polarised, light settings) on 4 vCPUs, summing to 76 s.", "BLYP relaxation (5 atoms, 686 k-points, 6 steps): 5 s on 4 vCPUs (AMD EPYC).", "BLYP single point with band energies (5 atoms, 686 k-points, bands at 140 k-points): 6 s on 4 vCPUs (AMD EPYC).", "Together these used 5.8 vCPU-minutes."]}}